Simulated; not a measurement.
{"formula": "Mn7SbO8(AsO4)", "space_group": "Imma", "property": "Mössbauer parameters", "of": {"nucleus": "121Sb"}, "method": {"name": "r²SCAN", "program": "dft", "known_error": "In our tests its isomer shifts missed 16 measured ones by 0.5 mm/s on average, and its quadrupole couplings missed 83 measured ones of various elements, three of them Sb's, by 10% in the median."}, "notes": ["The parameters are for atoms at rest. Velocities are for the γ ray of 37.13 keV. They are calculated without the U, on the structure and in the magnetic order that r²SCAN+U gave. The coupling is eQVzz, for the ground level's tabulated quadrupole moment Q of −543 mb (Stone, IAEA, INDC(NDS)-0833, 2021).", "The hyperfine field rests on the calculated magnetic order, leaves out its orbital and dipolar parts, and isn't given as a value. At Sb in Pd₂MnSb it was 15% too large (Phys. Rev. C 13, OSTI 7362589).", "The isomer shift is against InSb, from the density at the nucleus by a straight line that is fitted to the measured shifts of 16 sites. In our tests that line put InSb itself at +0.47 mm/s, and not at zero. How well it ranks similar crystals hasn't been tested.", "Spin–orbit coupling is left out, which can move the gradients at and beside Sb. In our tests it moved some heavy elements' by next to nothing, and Bi's in Bi₂Se₃ by over half.", "The gradients are those of the magnetic state, whose order, uneven filling of the orbitals or slight distortion can give a site a gradient or an asymmetry that the structure's symmetry forbids.", "The remaining notes are on the crystal's structure and ground state.", "A non-collinear magnetic order, of which none was calculated, may be lower.", "In our tests on oxides of divalent Mn or Ni, the gap in r²SCAN with a U was mostly too narrow, by up to 1.8 eV.", "r²SCAN+U can choose the wrong magnetic order, or give one to a crystal that really has none."], "caution": "The crystal's structure or ground state is in some doubt; see the notes after the results.", "structure": {"cell": {"a": 6.143, "b": 18.97, "c": 8.797}, "sites": [["Mn", "4c", 0.25, 0.25, 0.25], ["Mn", "8g", 0.25, 0.0935, 0.25], ["Mn", "8h", 0, 0.0736, 0.631], ["Mn", "8h", 0, 0.1664, 0.9749], ["Sb", "4a", 0, 0, 0], ["As", "4e", 0, 0.25, 0.6206], ["O", "8h", 0, 0.0103, 0.225], ["O", "8h", 0, 0.1715, 0.2163], ["O", "8h", 0, 0.1763, 0.7302], ["O", "8i", 0.23, 0.25, 0.5118], ["O", "16j", 0.2223, 0.077, 0.9949]], "relaxed_in": "r²SCAN+U (U = 1.7 eV on Mn)", "starting_structure": "a measured one from the Crystallography Open Database"}, "values": {"sites": {"Sb": {"isomer_shift_mm_per_s": 7.5, "quadrupole_coupling_mm_per_s": 0.98, "Vzz_1e21_V_per_m2": -2.24, "asymmetry": 0.67, "Vzz_axis": "at 25° to its shortest bond (to O)", "contact_hyperfine_field_T": null}}}, "ground_state": {"method": "r²SCAN+U", "program": "dft", "energy_above_hull_meV_per_atom": 0, "magnetic_order": "ferrimagnetic", "kind_of_order_is_decided_in_this_method": false}, "notes_on_the_results": {"notes": ["At Sb the calculation gives a contact hyperfine field of +19.5 T, counted as positive along the crystal's net spin moment.", "By Löwdin's projections, Sb's valence shell holds 1.02 s and 1.83 p electrons, of which the p orbital along the axis of Vzz holds 0.61 electrons, and the two across it 0.61 each on average. These counts move charge from anions to cations, so they compare only between sites with like neighbours, and to about 0.03 electron. In our tests an imbalance of under 0.2 electron followed the gradient poorly. In a few test crystals an s electron was worth about −19 mm/s of shift, and a p electron +1.", "The remaining notes are on the crystal's structure and ground state.", "The magnetic order is undecided, since the lowest states are too close to rank with confidence.", "The gap depends on the order: in r²SCAN+U and on the same k-points, another state, with opposed spins and no net moment, has a gap that is 0.51 eV narrower.", "In its magnetic order, a distortion shifts atoms by up to 0.01 Å, which is averaged out in the structure that is given."]}, "run_times": {"this_property": ["r²SCAN single point, 2 runs (42 atoms, spin-polarised): 24 s (24 k-points) and 48 s (72 k-points) on 16 vCPUs (AMD EPYC).", "r²SCAN single point with electric field gradients (42 atoms, 72 k-points, spin-polarised): 2.5 min on 16 vCPUs (Intel Xeon).", "r²SCAN single point (42 atoms, 72 k-points, spin-polarised): 2.9 min on 16 vCPUs (AMD EPYC).", "Together these used 1.8 vCPU-hours."]}}